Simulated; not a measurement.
{"formula": "K2Po(OH)6", "space_group": "R-3", "property": "refractive index and optical absorption", "method": {"name": "r²SCAN with spin–orbit coupling, by independent particles, with the shift that would give HSE06's gap without the coupling, and without excitons, local fields or phonons", "program": "dft", "known_error": "In our tests it missed 15 measured gaps of compounds of Tl, Pb or Bi by 0.4 eV on average, mostly too low, and eight refractive indices were 4% too high."}, "notes": ["Each transition is smeared by 0.1 eV, which limits how well an onset is placed.", "The remaining notes are on the crystal's structure and ground state.", "Nearly all the compounds of Po from which the hull is built are copies of like elements' compounds, so a missing competing phase is likelier than usual.", "Without spin–orbit coupling, the gap in r²SCAN of a compound of Pb, Bi or Po can be far wider than the real one, as it is in PbTe and Bi₂Te₃.", "With spin–orbit coupling a gap in r²SCAN is usually too narrow, so it needn't be nearer the real one than the gap without."], "values": {"refractive_index_at_long_wavelengths": 1.8, "electronic_permittivity": 3.23, "refractive_index_at_589_nm": 1.86, "refractive_index_at_589_nm_by_polarisation": {"across c": 1.86, "along c": 1.87}, "birefringence_at_long_wavelengths": 0.007, "birefringence_at_589_nm": 0.014, "abbe_number": 14, "onset_of_direct_absorption_at_1_per_μm_eV": 3.7, "onset_above_band_gap_eV": 0.26, "onset_of_direct_absorption_at_10_per_μm_eV": 3.84, "direct_absorption_at_589_nm_per_μm": 0, "efficiency_of_an_ideal_solar_cell_0.5_μm_thick_by_direct_absorption_percent": 0.5}, "structure": {"cell": {"a": 6.764, "c": 12.911}, "sites": [["K", "6c", 0, 0, 0.2892], ["Po", "3a", 0, 0, 0], ["O", "18f", 0.0232, 0.4398, 0.7635], ["H", "18f", 0.0095, 0.4616, 0.1925]], "relaxed_in": "r²SCAN", "starting_structure": "a guess, made by putting other elements into another crystal's structure, with its cell estimated from like compounds, by learned potentials and a fit to DFT's volumes"}, "ground_state": {"method": "r²SCAN", "program": "dft", "energy_above_hull_meV_per_atom": 5, "magnetic_order": "none"}, "notes_on_the_results": {"notes": ["Every transition is moved up by 0.72 eV, which without the coupling would make the least direct gap 4.49 eV, as in HSE06. The coupling narrows r²SCAN's least direct gap by 0.78 eV, to 2.99 eV, which the shift makes 3.70 eV. It narrows r²SCAN's band gap by 0.90 eV, and the same change turns the 4.35 eV in HSE06 into 3.45 eV.", "The polarisations' onsets lie close together: their spread, from where one reaches 1 per μm to where all do, is 0.01 eV.", "Up to 11 eV, the mean ε₂, smoothed by 0.1 eV, has peaks of 5.2 at 4.0 eV, 7.7 at 5.9 eV, 3.7 at 7.9 eV and 1.6 at 10.5 eV.", "Without the coupling, by the same functional and shift, absorption would reach 1 per μm at 4.49 eV, which is 0.14 eV above its band gap of 4.35 eV; the spread between polarisations would be 0.25 eV; the index at 589 nm would be 1.84; the Abbe number would be 24.6; a film's efficiency would be 0.0%."]}, "run_times": {"this_property": ["r²SCAN single point (15 atoms, 4×4×4 k-mesh): 6 s on 4 vCPUs (Intel Xeon).", "HSE06 single point with band energies (15 atoms, 50 k-points, bands at 2 k-points): 18 s on 16 vCPUs (Intel Xeon).", "r²SCAN+SOC single point with band energies (15 atoms, 4×4×4 k-mesh, with a search for the band edges over many further k-points): 2.8 min on 16 vCPUs (Intel Xeon).", "r²SCAN+SOC single point with independent-particle optics (15 atoms, 81 k-points, 5,184-point k-mesh for the optics, 80 empty bands): 37 min on 16 vCPUs (Intel Xeon).", "r²SCAN single point with independent-particle optics (15 atoms, 81 k-points, 5,184-point k-mesh for the optics, 40 empty bands): 2.6 min on 16 vCPUs (Intel Xeon).", "r²SCAN single point with independent-particle optics (15 atoms, 5×5×5 k-mesh, 40 empty bands, k·p interpolation between the k-points): 3.4 min on 4 vCPUs (Intel Xeon).", "Together these used 12 vCPU-hours."]}}